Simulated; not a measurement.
{"formula": "Ca4TiSn3Si4O20", "space_group": "P-1", "property": "infrared spectrum", "method": {"name": "r²SCAN, from the harmonic vibrations at Γ and the Born charges", "program": "dft", "known_error": "In our tests of r²SCAN on 200 measured infrared and Raman lines of 41 crystals, half of the frequencies were within 1.6% and nine in ten within 7%, soft ones worst, but no intensity was compared with a measurement."}, "notes": ["By symmetry, the optical modes are 45Ag, seen in Raman spectra alone; and 48Au, seen in infrared spectra alone.", "Only a few kinds of bond are examined in naming a mode's motion, so it may also stretch others.", "The lines are at their harmonic, transverse frequencies. Stability away from Γ wasn't calculated. Intensities are areas, averaged over directions and for a mole of the formula as it's written. A relative one has the largest as 100, and is null where symmetry forbids the line. Only the main shares of the kinetic energy are given.", "The values leave out spin–orbit coupling.", "The remaining notes are on the crystal's structure and ground state.", "In a wide-gap oxide of Ti, V, Nb, Ta, Mo or W, the gap in r²SCAN is typically 0 to 15% below the measured edge of absorption, by our tests."], "caution": "Some of these results are doubtful; see the notes after them.", "values": {"infrared_active_lines": 48, "strongest_line_cm-1": 841, "its_intensity_km_per_mol": 2905, "total_intensity_km_per_mol": 27051, "highest_polar_longitudinal_frequency_cm-1": 1013, "lines": [{"frequency_cm-1": 53, "symmetry": "Ag", "relative_intensity": null, "raman_active": true, "kinetic_energy": "Ca 83%, O 16%"}, {"frequency_cm-1": 60, "symmetry": "Au", "relative_intensity": 10, "raman_active": false, "kinetic_energy": "Ca 84%"}, {"frequency_cm-1": 72, "symmetry": "Ag", "relative_intensity": null, "raman_active": true, "kinetic_energy": "Ca 77%"}, {"frequency_cm-1": 79, "symmetry": "Au", "relative_intensity": 6, "raman_active": false, "kinetic_energy": "Ca 82%"}, {"frequency_cm-1": 131, "symmetry": "Ag", "relative_intensity": null, "raman_active": true, "kinetic_energy": "Sn 55%, Ca 30%"}, {"frequency_cm-1": 133, "symmetry": "Au", "relative_intensity": 1, "raman_active": false, "kinetic_energy": "Ca 35%, Sn 35%, O 17%"}, {"frequency_cm-1": 137, "symmetry": "Ag", "relative_intensity": null, "raman_active": true, "kinetic_energy": "O 68%, Ca 17%"}, {"frequency_cm-1": 139, "symmetry": "Au", "relative_intensity": 2, "raman_active": false, "kinetic_energy": "Sn 48%, O 33%"}, {"frequency_cm-1": 143, "symmetry": "Ag", "relative_intensity": null, "raman_active": true, "kinetic_energy": "Sn 34%, O 33%, Ca 24%"}, {"frequency_cm-1": 147, "symmetry": "Au", "relative_intensity": 2, "raman_active": false, "kinetic_energy": "Sn 44%, O 31%"}, {"frequency_cm-1": 149, "symmetry": "Au", "relative_intensity": 1, "raman_active": false, "kinetic_energy": "O 38%, Ca 21%, Ti 17%"}, {"frequency_cm-1": 168, "symmetry": "Ag", "relative_intensity": null, "raman_active": true, "kinetic_energy": "O 49%, Sn 33%"}, {"frequency_cm-1": 170, "symmetry": "Ag", "relative_intensity": null, "raman_active": true, "kinetic_energy": "O 49%, Sn 24%, Ca 19%"}, {"frequency_cm-1": 177, "symmetry": "Au", "relative_intensity": 0, "raman_active": false, "kinetic_energy": "O 55%"}, {"frequency_cm-1": 182, "symmetry": "Ag", "relative_intensity": null, "raman_active": true, "kinetic_energy": "O 69%, Ca 16%"}, {"frequency_cm-1": 190, "symmetry": "Ag", "relative_intensity": null, "raman_active": true, "kinetic_energy": "O 47%, Sn 29%, Ca 16%"}, {"frequency_cm-1": 191, "symmetry": "Au", "relative_intensity": 11, "raman_active": false, "kinetic_energy": "O 41%, Sn 40%"}, {"frequency_cm-1": 203, "symmetry": "Au", "relative_intensity": 8, "raman_active": false, "kinetic_energy": "O 57%"}, {"frequency_cm-1": 205, "symmetry": "Ag", "relative_intensity": null, "raman_active": true, "kinetic_energy": "O 65%", "motion": "shifts SiO₄ groups"}, {"frequency_cm-1": 214, "symmetry": "Au", "relative_intensity": 22, "raman_active": false, "kinetic_energy": "O 42%, Ca 26%, Sn 18%"}, {"frequency_cm-1": 219, "symmetry": "Ag", "relative_intensity": null, "raman_active": true, "kinetic_energy": "Ca 79%, O 18%"}, {"frequency_cm-1": 224, "symmetry": "Au", "relative_intensity": 22, "raman_active": false, "kinetic_energy": "O 36%, Sn 30%, Ca 29%"}, {"frequency_cm-1": 238, "symmetry": "Au", "relative_intensity": 6, "raman_active": false, "kinetic_energy": "O 61%, Ca 17%"}, {"frequency_cm-1": 241, "symmetry": "Ag", "relative_intensity": null, "raman_active": true, "kinetic_energy": "O 62%, Ca 28%"}, {"frequency_cm-1": 244, "symmetry": "Au", "relative_intensity": 6, "raman_active": false, "kinetic_energy": "O 54%, Ca 20%"}, {"frequency_cm-1": 248, "symmetry": "Au", "relative_intensity": 17, "raman_active": false, "kinetic_energy": "O 61%, Sn 24%"}, {"frequency_cm-1": 255, "symmetry": "Ag", "relative_intensity": null, "raman_active": true, "kinetic_energy": "O 54%, Ca 26%"}, {"frequency_cm-1": 263, "symmetry": "Au", "relative_intensity": 21, "raman_active": false, "kinetic_energy": "O 56%, Sn 29%"}, {"frequency_cm-1": 268, "symmetry": "Au", "relative_intensity": 6, "raman_active": false, "kinetic_energy": "O 51%, Ca 18%, Ti 18%"}, {"frequency_cm-1": 275, "symmetry": "Ag", "relative_intensity": null, "raman_active": true, "kinetic_energy": "O 60%, Ca 16%"}, {"frequency_cm-1": 278, "symmetry": "Au", "relative_intensity": 13, "raman_active": false, "kinetic_energy": "O 57%"}, {"frequency_cm-1": 283, "symmetry": "Au", "relative_intensity": 26, "raman_active": false, "kinetic_energy": "O 55%, Ti 18%"}, {"frequency_cm-1": 285, "symmetry": "Ag", "relative_intensity": null, "raman_active": true, "kinetic_energy": "O 54%, Ca 30%"}, {"frequency_cm-1": 288, "symmetry": "Ag", "relative_intensity": null, "raman_active": true, "kinetic_energy": "O 70%, Si 19%"}, {"frequency_cm-1": 290, "symmetry": "Au", "relative_intensity": 10, "raman_active": false, "kinetic_energy": "O 57%, Ca 20%"}, {"frequency_cm-1": 294, "symmetry": "Ag", "relative_intensity": null, "raman_active": true, "kinetic_energy": "O 65%, Si 20%"}, {"frequency_cm-1": 301, "symmetry": "Au", "relative_intensity": 27, "raman_active": false, "kinetic_energy": "O 50%, Si 16%, Ca 16%"}, {"frequency_cm-1": 301, "symmetry": "Au", "relative_intensity": 9, "raman_active": false, "kinetic_energy": "O 67%"}, {"frequency_cm-1": 301, "symmetry": "Ag", "relative_intensity": null, "raman_active": true, "kinetic_energy": "O 49%, Ca 37%"}, {"frequency_cm-1": 312, "symmetry": "Ag", "relative_intensity": null, "raman_active": true, "kinetic_energy": "O 69%, Si 16%"}, {"frequency_cm-1": 320, "symmetry": "Au", "relative_intensity": 38, "raman_active": false, "kinetic_energy": "O 62%, Ti 17%"}, {"frequency_cm-1": 322, "symmetry": "Ag", "relative_intensity": null, "raman_active": true, "kinetic_energy": "O 80%", "motion": "turns SiO₄ groups"}, {"frequency_cm-1": 325, "symmetry": "Au", "relative_intensity": 12, "raman_active": false, "kinetic_energy": "O 48%, Ca 27%, Sn 19%"}, {"frequency_cm-1": 337, "symmetry": "Ag", "relative_intensity": null, "raman_active": true, "kinetic_energy": "O 79%"}, {"frequency_cm-1": 337, "symmetry": "Au", "relative_intensity": 6, "raman_active": false, "kinetic_energy": "O 81%"}, {"frequency_cm-1": 344, "symmetry": "Ag", "relative_intensity": null, "raman_active": true, "kinetic_energy": "O 92%"}, {"frequency_cm-1": 349, "symmetry": "Ag", "relative_intensity": null, "raman_active": true, "kinetic_energy": "O 76%"}, {"frequency_cm-1": 351, "symmetry": "Au", "relative_intensity": 8, "raman_active": false, "kinetic_energy": "O 75%"}, {"frequency_cm-1": 362, "symmetry": "Au", "relative_intensity": 8, "raman_active": false, "kinetic_energy": "O 75%"}, {"frequency_cm-1": 366, "symmetry": "Ag", "relative_intensity": null, "raman_active": true, "kinetic_energy": "O 99%", "motion": "bends SiO₄ groups"}, {"frequency_cm-1": 386, "symmetry": "Ag", "relative_intensity": null, "raman_active": true, "kinetic_energy": "O 88%"}, {"frequency_cm-1": 387, "symmetry": "Au", "relative_intensity": 3, "raman_active": false, "kinetic_energy": "O 69%"}, {"frequency_cm-1": 408, "symmetry": "Au", "relative_intensity": 36, "raman_active": false, "kinetic_energy": "O 93%", "motion": "bends SiO₄ groups"}, {"frequency_cm-1": 432, "symmetry": "Ag", "relative_intensity": null, "raman_active": true, "kinetic_energy": "O 95%", "motion": "bends SiO₄ groups"}, {"frequency_cm-1": 454, "symmetry": "Au", "relative_intensity": 19, "raman_active": false, "kinetic_energy": "O 85%", "motion": "bends SiO₄ groups"}, {"frequency_cm-1": 469, "symmetry": "Au", "relative_intensity": 6, "raman_active": false, "kinetic_energy": "O 86%", "motion": "bends SiO₄ groups"}, {"frequency_cm-1": 485, "symmetry": "Ag", "relative_intensity": null, "raman_active": true, "kinetic_energy": "O 89%", "motion": "bends SiO₄ groups"}, {"frequency_cm-1": 486, "symmetry": "Au", "relative_intensity": 18, "raman_active": false, "kinetic_energy": "O 65%, Si 30%", "motion": "bends SiO₄ groups"}, {"frequency_cm-1": 491, "symmetry": "Ag", "relative_intensity": null, "raman_active": true, "kinetic_energy": "O 87%"}, {"frequency_cm-1": 505, "symmetry": "Au", "relative_intensity": 5, "raman_active": false, "kinetic_energy": "O 67%, Si 18%"}, {"frequency_cm-1": 509, "symmetry": "Ag", "relative_intensity": null, "raman_active": true, "kinetic_energy": "O 73%, Si 22%", "motion": "bends SiO₄ groups"}, {"frequency_cm-1": 512, "symmetry": "Au", "relative_intensity": 2, "raman_active": false, "kinetic_energy": "O 67%, Si 22%", "motion": "bends SiO₄ groups"}, {"frequency_cm-1": 520, "symmetry": "Ag", "relative_intensity": null, "raman_active": true, "kinetic_energy": "O 76%, Si 18%"}, {"frequency_cm-1": 531, "symmetry": "Au", "relative_intensity": 6, "raman_active": false, "kinetic_energy": "O 62%, Si 29%", "motion": "bends SiO₄ groups"}, {"frequency_cm-1": 535, "symmetry": "Ag", "relative_intensity": null, "raman_active": true, "kinetic_energy": "O 80%, Si 20%", "motion": "bends SiO₄ groups"}, {"frequency_cm-1": 547, "symmetry": "Au", "relative_intensity": 9, "raman_active": false, "kinetic_energy": "O 71%, Si 18%", "motion": "bends SiO₄ groups"}, {"frequency_cm-1": 550, "symmetry": "Ag", "relative_intensity": null, "raman_active": true, "kinetic_energy": "O 76%, Si 22%", "motion": "bends SiO₄ groups"}, {"frequency_cm-1": 552, "symmetry": "Ag", "relative_intensity": null, "raman_active": true, "kinetic_energy": "O 79%, Si 19%", "motion": "bends SiO₄ groups"}, {"frequency_cm-1": 555, "symmetry": "Au", "relative_intensity": 11, "raman_active": false, "kinetic_energy": "O 75%, Si 19%", "motion": "bends SiO₄ groups"}, {"frequency_cm-1": 559, "symmetry": "Au", "relative_intensity": 20, "raman_active": false, "kinetic_energy": "O 75%"}, {"frequency_cm-1": 566, "symmetry": "Ag", "relative_intensity": null, "raman_active": true, "kinetic_energy": "O 79%, Si 18%", "motion": "bends SiO₄ groups"}, {"frequency_cm-1": 574, "symmetry": "Ag", "relative_intensity": null, "raman_active": true, "kinetic_energy": "O 83%", "motion": "bends SiO₄ groups"}, {"frequency_cm-1": 575, "symmetry": "Au", "relative_intensity": 0, "raman_active": false, "kinetic_energy": "O 82%", "motion": "bends SiO₄ groups"}, {"frequency_cm-1": 691, "symmetry": "Au", "relative_intensity": 70, "raman_active": false, "kinetic_energy": "O 84%", "motion": "stretches Ti–O and Sn–O"}, {"frequency_cm-1": 740, "symmetry": "Ag", "relative_intensity": null, "raman_active": true, "kinetic_energy": "O 89%", "motion": "stretches Sn–O"}, {"frequency_cm-1": 766, "symmetry": "Ag", "relative_intensity": null, "raman_active": true, "kinetic_energy": "O 88%", "motion": "stretches Sn–O"}, {"frequency_cm-1": 783, "symmetry": "Au", "relative_intensity": 65, "raman_active": false, "kinetic_energy": "O 88%", "motion": "stretches Sn–O"}, {"frequency_cm-1": 841, "symmetry": "Au", "relative_intensity": 100, "raman_active": false, "kinetic_energy": "O 64%, Si 36%", "motion": "stretches Si–O antisymmetrically"}, {"frequency_cm-1": 853, "symmetry": "Ag", "relative_intensity": null, "raman_active": true, "kinetic_energy": "O 60%, Si 40%", "motion": "stretches Si–O antisymmetrically"}, {"frequency_cm-1": 856, "symmetry": "Au", "relative_intensity": 28, "raman_active": false, "kinetic_energy": "O 81%, Si 18%", "motion": "stretches Si–O"}, {"frequency_cm-1": 863, "symmetry": "Ag", "relative_intensity": null, "raman_active": true, "kinetic_energy": "O 87%", "motion": "stretches Si–O"}, {"frequency_cm-1": 868, "symmetry": "Au", "relative_intensity": 51, "raman_active": false, "kinetic_energy": "O 75%, Si 25%", "motion": "stretches Si–O"}, {"frequency_cm-1": 872, "symmetry": "Au", "relative_intensity": 14, "raman_active": false, "kinetic_energy": "O 81%, Si 17%", "motion": "stretches Si–O"}, {"frequency_cm-1": 873, "symmetry": "Ag", "relative_intensity": null, "raman_active": true, "kinetic_energy": "O 82%, Si 18%", "motion": "stretches Si–O"}, {"frequency_cm-1": 883, "symmetry": "Ag", "relative_intensity": null, "raman_active": true, "kinetic_energy": "O 76%, Si 24%", "motion": "stretches Si–O"}, {"frequency_cm-1": 891, "symmetry": "Au", "relative_intensity": 10, "raman_active": false, "kinetic_energy": "O 63%, Si 36%", "motion": "stretches Si–O antisymmetrically"}, {"frequency_cm-1": 900, "symmetry": "Au", "relative_intensity": 63, "raman_active": false, "kinetic_energy": "O 63%, Si 37%", "motion": "stretches Si–O antisymmetrically"}, {"frequency_cm-1": 905, "symmetry": "Ag", "relative_intensity": null, "raman_active": true, "kinetic_energy": "O 70%, Si 30%", "motion": "stretches Si–O antisymmetrically"}, {"frequency_cm-1": 918, "symmetry": "Au", "relative_intensity": 98, "raman_active": false, "kinetic_energy": "O 68%, Si 32%", "motion": "stretches Si–O antisymmetrically"}, {"frequency_cm-1": 922, "symmetry": "Ag", "relative_intensity": null, "raman_active": true, "kinetic_energy": "O 64%, Si 35%", "motion": "stretches Si–O antisymmetrically"}, {"frequency_cm-1": 966, "symmetry": "Ag", "relative_intensity": null, "raman_active": true, "kinetic_energy": "O 65%, Si 34%", "motion": "stretches Si–O antisymmetrically"}, {"frequency_cm-1": 968, "symmetry": "Ag", "relative_intensity": null, "raman_active": true, "kinetic_energy": "O 69%, Si 30%", "motion": "stretches Si–O antisymmetrically"}, {"frequency_cm-1": 984, "symmetry": "Au", "relative_intensity": 0, "raman_active": false, "kinetic_energy": "O 65%, Si 34%", "motion": "stretches Si–O antisymmetrically"}]}, "structure": {"cell": {"a": 6.658, "b": 7.944, "c": 7.902, "alpha": 67.85, "beta": 86.32, "gamma": 86.91}, "sites": [["Ca", "2i", 0.1036, 0.5569, 0.223], ["Ca", "2i", 0.373, 0.9601, 0.2853], ["Ti", "1a", 0, 0, 0], ["Sn", "1h", 0.5, 0.5, 0.5], ["Sn", "2i", 0.2491, 0.7506, 0.7521], ["Si", "2i", 0.1252, 0.1924, 0.5571], ["Si", "2i", 0.3745, 0.3048, 0.9438], ["O", "2i", 0.03, 0.2343, 0.3591], ["O", "2i", 0.0423, 0.8577, 0.2705], ["O", "2i", 0.1196, 0.8013, 0.9593], ["O", "2i", 0.2071, 0.473, 0.9015], ["O", "2i", 0.2135, 0.3899, 0.5326], ["O", "2i", 0.2704, 0.1128, 0.9724], ["O", "2i", 0.2952, 0.0277, 0.5956], ["O", "2i", 0.3768, 0.7119, 0.5386], ["O", "2i", 0.4508, 0.6505, 0.2225], ["O", "2i", 0.472, 0.264, 0.14]], "relaxed_in": "r²SCAN", "starting_structure": "a calculated one from the Materials Project"}, "ground_state": {"method": "r²SCAN", "program": "dft", "energy_above_hull_meV_per_atom": 1, "magnetic_order": "none"}, "notes_on_the_results": {"notes": ["The second strongest line, at 918 cm⁻¹, is 98% as strong as the strongest, so a small error could make them change places.", "The Born charges, as means over directions and each element's atoms, are 2.46 for Ca, 5.23 for Ti, 4.26 for Sn, 3.32 for Si and −2.06 for O. A line's dipole needn't follow from the mean Born charges, since their principal values run from −4.07 to −1.22 for O."]}, "run_times": {"this_property": ["r²SCAN DFPT Γ-point phonons, permittivity and Born charges with their ground state (32 atoms, 24 k-points, further k-points of its own for the field's response): 2.0 min on 16 vCPUs (Intel Xeon)."]}}